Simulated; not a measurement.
{"formula": "Mo5Sb4", "space_group": "I4/m", "property": "electric field gradients and quadrupole couplings", "method": {"name": "r²SCAN", "program": "dft", "known_error": "In our tests on 74 crystals, 83 quadrupole couplings of various elements lay typically 10% from the measured ones, and within 25% four times in five, though small ones can be far off."}, "notes": ["The gradients are for atoms at rest. Vzz is the tensor's principal value of largest size. A coupling is the size of eQVzz/h, for the isotope's tabulated quadrupole moment Q (Stone, IAEA, INDC(NDS)-0833, 2021). A site's number counts its element's sites in the structure's order.", "Spin–orbit coupling is left out, which can move the gradients at and beside Sb. In our tests it moved some heavy elements' by next to nothing, and Bi's in Bi₂Se₃ by over half."], "caution": "Some of these results are doubtful; see the notes after them.", "structure": {"cell": {"a": 10.153, "c": 3.458}, "sites": [["Mo", "2a", 0, 0, 0], ["Mo", "8h", 0.3088, 0.3852, 0], ["Sb", "8h", 0.0625, 0.289, 0]], "relaxed_in": "r²SCAN", "starting_structure": "a calculated one from the Alexandria database"}, "values": {"sites": {"Mo1": {"Vzz_1e21_V_per_m2": -1.82, "asymmetry": 0.0, "isotope": "95Mo", "quadrupole_coupling_size_MHz": 0.97, "highest_NQR_line_MHz": 0.291}, "Mo2": {"Vzz_1e21_V_per_m2": 4.06, "asymmetry": 0.7, "isotope": "95Mo", "quadrupole_coupling_size_MHz": 2.16, "highest_NQR_line_MHz": 0.601}, "Sb": {"Vzz_1e21_V_per_m2": -19.3, "asymmetry": 0.35, "Vzz_axis": "at right angles to c (towards a neighbouring Mo)", "isotope": "121Sb", "quadrupole_coupling_size_MHz": 254, "highest_NQR_line_MHz": 74.4}}}, "ground_state": {"method": "r²SCAN", "program": "dft", "energy_above_hull_meV_per_atom": 55, "magnetic_order": "none"}, "notes_on_the_results": {"notes": ["By Löwdin's projections, Sb's p orbital along the axis of Vzz holds 1.20 electrons, and the two across it 1.06 each on average. These counts move charge from anions to cations, so they compare only between sites with like neighbours, and to about 0.03 electron. In our tests an imbalance of under 0.2 electron followed the gradient poorly.", "At Mo1 and Mo2, a coarser mesh of k-points may change the gradient by up to a quarter, or by 0.04 × 10²¹ V/m² where it is small."]}, "run_times": {"this_property": ["r²SCAN single point with electric field gradients, 2 runs (9 atoms): 13 s (1,296 k-points) and 18 s (2,160 k-points) on 16 vCPUs (AMD EPYC).", "r²SCAN single point (9 atoms, 625 k-points): 29 s on 4 vCPUs (AMD EPYC).", "Together these used 10 vCPU-minutes."]}}